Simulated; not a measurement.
{"formula": "Ta4Mn2N", "space_group": "Fd-3m", "property": "relaxed structure and formation energy", "method": {"name": "r²SCAN", "program": "dft", "known_error": "On magnetic metals in our tests, it missed measured formation enthalpies by 0.08 eV per atom and volumes by 2% on average. Its competing phases and elements may have used any of our builds. Put on one zero, their energies agreed within 0.13 meV per atom in nine of ten, but about one magnetic run in fifty ended in another state."}, "notes": ["A learned potential took the relaxation's first steps, and DFT finished it. No distortion of lower symmetry was looked for, except any that an order of spins or orbitals brings, so the crystal may be unstable against one.", "The values with spin–orbit coupling rest on a further run, with no atom moved and the spins started along c. All the others leave it out.", "The hull is built from a list of measured and predicted phases of these elements, in the same method. Most of those were relaxed by a learned potential and then loosely by DFT, which in a few left the potential's cell as it was.", "In our tests the cohesive energies of 22 transition metals missed by 0.4 eV per atom on average, and a compound carries its elements' errors in proportion.", "The states at the Fermi level are averaged over about 0.1 eV.", "A label such as Ta1 counts that element's sites, in the structure's order.", "The formation energy is relative to bcc Ta, antiferromagnetic δ-Mn (lower in r²SCAN than its usual form) and N₂ molecules.", "Our list of phases has no other structure of this formula, so none was compared.", "r²SCAN can give a metal moments that are too large, or that the real one lacks, and can choose the wrong order."], "caution": "Some of these results are doubtful; see the notes after them.", "values": {"formation_energy_eV_per_atom": -0.504, "energy_above_hull_meV_per_atom": 15, "cohesive_energy_eV_per_atom": 6.66, "band_gap_eV": 0.0, "states_at_fermi_level_per_eV_per_atom": 0.57, "unenhanced_sommerfeld_coefficient_mJ_per_K2_per_mol_of_atoms": 1.35, "density_g_per_cm3": 14.16, "volume_Å3_per_atom": 14.2, "magnetic_order": "antiferromagnetic", "kind_of_order_is_decided_in_this_method": true, "net_moment_μB_per_formula_unit": 0.0, "formation_energy_with_spin_orbit_eV_per_atom": -0.511, "band_gap_with_spin_orbit_eV": 0.0, "states_at_fermi_level_with_spin_orbit_per_eV_per_atom": 0.58, "dimensions_of_bonding": 3, "is_polar": false, "nearest_neighbours_Å": {"Ta–N": 2.19, "Ta–Mn": 2.53}, "neighbours": {"Ta1": "6 Mn at 2.53 Å and 6 Ta at 3.01 Å [icosahedron]", "Ta2": "2 N at 2.19 Å (141° apart), 4 Mn (2 at 2.76 and 2 at 3.01 Å) and 10 Ta (2 at 3.01, 4 at 3.09 and 4 at 3.10 Å)", "Mn": "9 Ta (3 at 2.53, 3 at 2.76 and 3 at 3.01 Å) and 3 Mn at 2.75 Å [icosahedron]", "N": "6 Ta at 2.19 Å [NTa₆ octahedron]"}, "lowest_mixture_of_other_formulas": [{"formula": "TaMn", "space_group": "Pm-3m", "share_of_atoms": 0.571, "formation_energy_eV_per_atom": -0.131, "structure_is_by_analogy": true}, {"formula": "Ta2N", "space_group": "P-31m", "share_of_atoms": 0.429, "formation_energy_eV_per_atom": -1.035, "structure_is_from": "the Materials Project"}], "energy_above_that_mixture_meV_per_atom": 15}, "structure": {"origin_choice": 2, "cell": {"a": 11.674}, "sites": [["Ta", "16c", 0, 0, 0], ["Ta", "48f", 0.4372, 0.125, 0.125], ["Mn", "32e", 0.2084, 0.2084, 0.2084], ["N", "16d", 0.5, 0.5, 0.5]], "relaxed_in": "r²SCAN", "before_relaxation": {"source": "a guess, made by putting other elements into another crystal's structure, and relaxing or resizing it with learned potentials", "space_group": "Fd-3m", "origin_choice": 2, "cell": {"a": 11.702}, "sites": [["Ta", "16c", 0, 0, 0], ["Ta", "48f", 0.4382, 0.125, 0.125], ["Mn", "32e", 0.2091, 0.2091, 0.2091], ["N", "16d", 0.5, 0.5, 0.5]]}}, "notes_on_the_results": {"notes": ["The relaxed crystal is itself among the listed phases, one built by analogy with a form of Ta₄Fe₂N.", "In its magnetic order, a distortion strains the crystal by up to 0.4%, which is averaged out in the structure that is given."]}, "run_times": {"relaxation_and_ground_state": ["The learned potential PET-OMat, first guess at the structure, which DFT may not use (28 atoms): 10 s on 4 vCPUs (AMD EPYC).", "r²SCAN single point, 3 runs (28 atoms): from 8 s (5×5×5 k-mesh, light settings) to 10 s (3×3×3 k-mesh, spin-polarised) on 4 vCPUs (AMD EPYC), summing to 28 s.", "r²SCAN single point, 32 runs (spin-polarised): from 5 s (28 atoms, 5×5×5 k-mesh, light settings) to 4.5 min (56 atoms, 64 k-points, light settings) on 16 vCPUs, summing to 21 min.", "r²SCAN relaxation, 9 runs (spin-polarised): from 14 s (28 atoms, 5×5×5 k-mesh, 6 steps) to 87 s (56 atoms, 64 k-points, 7 steps) on 16 vCPUs, summing to 7.6 min.", "r²SCAN single point, 2 runs (28 atoms, spin-polarised, light settings): 13 s (5×5×5 k-mesh) and 15 s (128 k-points) on 16 vCPUs (AMD EPYC).", "r²SCAN single point with band energies (28 atoms, 6×6×6 k-mesh, bands at 95 k-points, spin-polarised): 50 s on 16 vCPUs (AMD EPYC).", "r²SCAN single point with density of states (28 atoms, 75 k-points, 600-point k-mesh for the density of states, spin-polarised): 99 s on 16 vCPUs (Intel Xeon).", "r²SCAN+SOC single point with density of states (28 atoms, 75 k-points, 600-point k-mesh for the density of states): 1.9 min on 16 vCPUs (AMD EPYC).", "Together these used 8.9 vCPU-hours."]}}